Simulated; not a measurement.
{"formula": "In2Te2S", "space_group": "I4_1md", "property": "phonon spectrum", "method": {"name": "harmonic phonons by finite displacements in r²SCAN+rVV10", "program": "Our DFT code for the forces and phonopy 4.13 for the interpolation, with our own scripts for the force constants and sums", "known_error": "In our tests of r²SCAN, 11 of 136 crystals with a measured structure had an imaginary mode, and in 7 crystals whose lowest mode was at 20i to 73i cm⁻¹, VASP's lay within 9 cm⁻¹ of it."}, "notes": ["The force constants are from frozen waves at 4 distinct wavevectors, on a superlattice that is at least 15 Å across.", "The LO–TO splitting is from Born charges and ε∞ found by perturbation theory in our DFT code with r²SCAN.", "The optical frequencies at Γ are without the shift of the longitudinal modes.", "The zone's boundary is listed only where a wave doubles the cell.", "The dispersion's lines are in the reciprocal axes of the conventional cell, and run from Γ up to the wave that doubles the primitive cell. A point with * is interpolated, which is least sure for the lowest branches, and can make a real mode imaginary. At ζ = 0 the longitudinal modes have their shift for that direction.", "A negative frequency is an imaginary one.", "Wavevectors q are in the reciprocal axes of the conventional cell.", "The values leave out spin–orbit coupling.", "The remaining notes are on the crystal's structure and ground state.", "The gap in r²SCAN+rVV10 is typically 20 to 30% too narrow, by our tests."], "caution": "Some of these results are doubtful; see the notes after them.", "values": {"has_imaginary_modes": true, "most_imaginary_frequency_cm-1": -15, "most_imaginary_at": "q = (1/2, 0, 1/2)", "highest_frequency_cm-1": 352, "optical_frequencies_at_gamma_cm-1": [26, 33, 33, 44, 44, 52, 59, 65, 65, 91, 118, 122, 126, 132, 132, 152, 152, 153, 161, 162, 166, 166, 173, 286, 288, 336, 336], "highest_longitudinal_frequency_at_gamma_cm-1": 350, "frequencies_at_zone_boundary_cm-1": {"q = (1/2, 0, 1/2)": [-15, 16, 22, 38, 44, 47, 47, 55, 58, 65, 67, 76, 84, 100, 124, 127, 131, 142, 151, 152, 154, 157, 162, 164, 169, 172, 287, 288, 336, 350], "q = (1/2, 1/2, 0)": [10, 10, 35, 35, 52, 52, 58, 58, 67, 67, 71, 71, 79, 79, 127, 127, 141, 141, 151, 151, 153, 153, 163, 163, 170, 170, 286, 286, 345, 345], "q = (0, 0, 1)": [10, 10, 30, 30, 46, 46, 48, 48, 60, 60, 64, 64, 110, 110, 123, 123, 132, 132, 153, 153, 153, 153, 158, 158, 177, 177, 289, 289, 336, 336]}, "dispersion_cm-1": {"(ζ, 0, 0)": {"ζ = 0": [0, 0, 0, 26, 33, 33, 44, 46, 52, 59, 65, 66, 91, 118, 122, 126, 132, 141, 152, 153, 157, 161, 162, 166, 168, 173, 286, 288, 336, 350], "ζ = 5/12*": [-14, 16, 21, 36, 44, 45, 49, 51, 57, 63, 67, 75, 82, 103, 124, 127, 131, 144, 152, 153, 155, 156, 162, 163, 169, 171, 287, 288, 336, 352], "ζ = 1/2*": [-12, 13, 25, 38, 45, 47, 50, 51, 56, 65, 67, 76, 83, 100, 124, 127, 131, 144, 153, 153, 154, 155, 162, 162, 169, 172, 287, 288, 336, 350], "ζ = 1": [10, 10, 30, 30, 46, 46, 48, 48, 60, 60, 64, 64, 110, 110, 123, 123, 132, 132, 153, 153, 153, 153, 158, 158, 177, 177, 289, 289, 336, 336]}, "(ζ, ζ, 0)": {"ζ = 0": [0, 0, 0, 26, 33, 33, 44, 46, 52, 59, 65, 66, 91, 118, 122, 126, 132, 141, 152, 153, 157, 161, 162, 166, 168, 173, 286, 288, 336, 350], "ζ = 1/4*": [-8, 23, 27, 34, 42, 44, 45, 54, 55, 60, 68, 68, 84, 104, 125, 127, 135, 141, 152, 153, 156, 157, 160, 167, 167, 171, 286, 287, 340, 349], "ζ = 1/3*": [-11, 26, 27, 36, 46, 48, 52, 57, 60, 63, 69, 69, 80, 96, 126, 127, 137, 141, 152, 153, 154, 155, 161, 166, 168, 171, 286, 287, 342, 348], "ζ = 1/2": [10, 10, 35, 35, 52, 52, 58, 58, 67, 67, 71, 71, 79, 79, 127, 127, 141, 141, 151, 151, 153, 153, 163, 163, 170, 170, 286, 286, 345, 345]}, "(0, 0, ζ)": {"ζ = 0": [0, 0, 0, 26, 33, 33, 44, 44, 52, 59, 65, 65, 96, 118, 122, 126, 132, 132, 152, 152, 158, 162, 166, 166, 173, 174, 286, 294, 336, 336], "ζ = 1/2*": [12, 12, 30, 30, 30, 35, 51, 52, 52, 56, 66, 66, 100, 117, 122, 125, 133, 133, 151, 151, 156, 156, 162, 162, 175, 176, 287, 292, 336, 336], "ζ = 1": [10, 10, 30, 30, 46, 46, 48, 48, 60, 60, 64, 64, 110, 110, 123, 123, 132, 132, 153, 153, 153, 153, 158, 158, 177, 177, 289, 289, 336, 336]}}, "density_of_states": {"bin_width_cm-1": 20, "percent_of_modes": [4, 10, 16, 10, 4, 2, 11, 16, 13, 0, 0, 0, 0, 0, 7, 0, 3, 4], "percent_imaginary": 1.1}, "mean_frequency_cm-1": null, "zero_point_energy_meV_per_atom": null, "vibrational_entropy_J_per_K_mol_atoms": null, "isochoric_heat_capacity_J_per_K_mol_atoms": null}, "structure": {"cell": {"a": 7.837, "c": 12.942}, "sites": [["In", "8b", 0, 0.2445, 0], ["Te", "8b", 0, 0.2363, 0.2163], ["S", "4a", 0, 0, 0.6443]], "relaxed_in": "r²SCAN+rVV10", "starting_structure": "a calculated one from the Alexandria database"}, "ground_state": {"method": "r²SCAN+rVV10", "program": "our DFT code", "energy_above_hull_meV_per_atom": 126, "magnetic_order": "none"}, "notes_on_the_results": {"notes": ["There are imaginary modes at 1 of the 4 wavevectors that were calculated. The lowest calculated mode is 15i cm⁻¹ at q = (1/2, 0, 1/2). It has 48% of its kinetic energy on Te, 34% on In and 17% on S, and moves the atoms mostly perpendicular to c. S moves furthest. So the crystal would probably distort at 0 K, unless zero-point motion prevents it. Heat can make such a structure stable, which harmonic phonons can't show.", "The sums over the modes don't count as values, since they need every mode to be real. With every imaginary mode, which is 1.1% of all, taken as a real one of the same size, the sums over the zone give a mean frequency of 127 cm⁻¹, a zero-point energy of 23.5 meV per atom, and at 298 K an entropy of 45.2 and a heat capacity of 23.9 J/(K·mol of atoms). The lowest gap in the spectrum runs from 144 to 151 cm⁻¹.", "The remaining notes are on the crystal's structure and ground state.", "Another structure of this formula, one from Alexandria in space group C2/m, lies 61 meV per atom below the crystal."]}, "run_times": {"this_property": ["Our DFT code, r²SCAN+rVV10 single point (10 atoms, 4×4×4 k-mesh): 22 s on 4 vCPUs (Intel Xeon).", "Our DFT code, r²SCAN+rVV10 single point, 41 runs: from 8 s (10 atoms, 4×4×4 k-mesh) to 27 s (20 atoms, 32 k-points) on 16 vCPUs (AMD EPYC), summing to 13 min.", "Our DFT code, r²SCAN DFPT permittivity and Born charges with their ground state (10 atoms, 75 k-points, 6×6×6 k-mesh for the density and further k-points of its own for the field's response): 48 s on 16 vCPUs (AMD EPYC).", "phonopy, phonon spectrum and thermal properties from given force constants (10 atoms): 2 s on 4 vCPUs (AMD EPYC).", "phonopy, phonon density of states from given force constants (10 atoms): 2 s on 4 vCPUs (AMD EPYC).", "phonopy, phonon dispersion from given force constants (10 atoms): 1 s on 4 vCPUs (AMD EPYC).", "Together these used 3.8 vCPU-hours."]}}